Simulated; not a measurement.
{"formula": "YAl2", "space_group": "Fd-3m", "property": "cell", "units": {"volume": "Å³ per atom", "a": "Å"}, "notes": ["A calculated cell leaves out zero-point and thermal expansion, unless its method names them.", "The starting structure is a calculated one from the Materials Project, with 6 atoms in the primitive cell.", "A method without structure_from relaxed the crystal itself. Its time sums all of its runs on this crystal, with any search of magnetic orders. A method with structure_from starts from that ground state, whose runs its time leaves out, and so does one with relaxed_again_from, which then relaxes the crystal by its own method. Runs on elements and free atoms, which many crystals share, are mostly left out too. Machines differ, so like runs' times can differ severalfold. K-points are counted before symmetry."], "calculated": {"learned potentials": [{"method": "MACE-MPA-0 (a learned potential that was trained on PBE), at its own relaxed structure and not DFT's", "program": "UPET 0.3.1; MACE 0.3.16; ASE 3.30", "calculation": "a look by learned potentials", "values": {"volume": 20.37}, "vCPU_hours": 0.44, "longest_run": "The learned potentials MACE-MPA-0, PET-MAD, PET-OMat and PET-OMATPES, relaxation in each (16 atoms): 45 s on 4 vCPUs (AMD EPYC)", "time_is_shared_with": ["PET-MAD", "PET-OMATPES", "PET-OMat"]}, {"method": "PET-MAD (a learned potential that was trained on r²SCAN), at its own relaxed structure and not DFT's", "program": "UPET 0.3.1; MACE 0.3.16; ASE 3.30", "calculation": "a look by learned potentials", "values": {"volume": 20.28}, "vCPU_hours": 0.44, "longest_run": "The learned potentials MACE-MPA-0, PET-MAD, PET-OMat and PET-OMATPES, relaxation in each (16 atoms): 45 s on 4 vCPUs (AMD EPYC)", "time_is_shared_with": ["PET-OMATPES", "PET-OMat", "MACE-MPA-0"]}, {"method": "PET-OMat (a learned potential that was trained on PBE), at its own relaxed structure and not DFT's", "program": "UPET 0.3.1; MACE 0.3.16; ASE 3.30", "calculation": "a look by learned potentials", "values": {"volume": 20.36}, "vCPU_hours": 0.44, "longest_run": "The learned potentials MACE-MPA-0, PET-MAD, PET-OMat and PET-OMATPES, relaxation in each (16 atoms): 45 s on 4 vCPUs (AMD EPYC)", "time_is_shared_with": ["PET-MAD", "PET-OMATPES", "MACE-MPA-0"]}, {"method": "PET-OMATPES (a learned potential that was trained on r²SCAN), at its own relaxed structure and not DFT's", "program": "UPET 0.3.1; MACE 0.3.16; ASE 3.30", "calculation": "a look by learned potentials", "values": {"volume": 20.16}, "vCPU_hours": 0.44, "longest_run": "The learned potentials MACE-MPA-0, PET-MAD, PET-OMat and PET-OMATPES, relaxation in each (16 atoms): 45 s on 4 vCPUs (AMD EPYC)", "time_is_shared_with": ["PET-MAD", "PET-OMat", "MACE-MPA-0"]}], "the local density approximation": [{"method": "LDA", "program": "our DFT code", "values": {"volume": 19.29, "a": 7.736}, "vCPU_hours": 0.19, "longest_run": "Our DFT code, LDA single point (12 atoms, 216 k-points, spin-polarised, light settings): 61 s on 4 vCPUs (Intel Xeon)"}], "GGAs": [{"method": "BLYP", "program": "our DFT code", "values": {"volume": 21.01, "a": 7.96}, "vCPU_hours": 0.12, "longest_run": "Our DFT code, BLYP single point (12 atoms, 216 k-points, spin-polarised, light settings): 18 s on 4 vCPUs (Intel Xeon)"}, {"method": "PBE", "program": "VASP 6.6.1", "values": {"volume": 20.36, "a": 7.877}}, {"method": "PBE", "program": "our DFT code", "values": {"volume": 20.36, "a": 7.876}, "vCPU_hours": 0.2, "longest_run": "Our DFT code, PBE single point (12 atoms, 256 k-points, spin-polarised, light settings): 55 s on 4 vCPUs (Intel Xeon)"}, {"method": "PBEsol", "program": "our DFT code", "values": {"volume": 19.83, "a": 7.808}, "vCPU_hours": 0.19, "longest_run": "Our DFT code, PBEsol single point (6 atoms, 7×7×7 k-mesh, spin-polarised, light settings): 27 s on 4 vCPUs (Intel Xeon)"}, {"method": "PBEsol", "program": "VASP 6.6.1", "values": {"volume": 19.88, "a": 7.813}}, {"method": "revPBE", "program": "our DFT code", "values": {"volume": 20.72, "a": 7.922}, "vCPU_hours": 0.14, "longest_run": "Our DFT code, revPBE single point (12 atoms, 216 k-points, spin-polarised, light settings): 19 s on 4 vCPUs (Intel Xeon)"}, {"method": "RPBE", "program": "our DFT code", "values": {"volume": 20.84, "a": 7.937}, "vCPU_hours": 0.2, "longest_run": "Our DFT code, RPBE single point (12 atoms, 256 k-points, spin-polarised, light settings): 59 s on 4 vCPUs (Intel Xeon)"}, {"method": "PBEsol, at 300 K with vibrations, on the crystal relaxed again in that", "program": "Our DFT code; the learned potential PET-OMAD; the learned potential PET-MAD; the learned potential PET-OMat", "relaxed_again_from": "r²SCAN", "calculation": "quasi-harmonic phonons", "notes": ["Learned potentials only chose its wavevectors and screened its stability."], "values": {"volume": 20.08}, "details": {"volume": "and 19.84 without them"}, "vCPU_hours": 0.48, "longest_run": "Our DFT code, PBEsol single point (12 atoms, 108 k-points): 35 s on 4 vCPUs (Intel Xeon)"}], "GGAs with dispersion forces": [{"method": "BEEF-vdW", "program": "VASP 6.6.1", "values": {"volume": 20.25, "a": 7.862}}, {"method": "optB86b-vdW", "program": "VASP 6.6.1", "values": {"volume": 20.08, "a": 7.84}}, {"method": "PBE+D3", "program": "our DFT code", "values": {"volume": 19.63, "a": 7.781}, "vCPU_hours": 0.14, "longest_run": "Our DFT code, PBE+D3 single point (12 atoms, 256 k-points, spin-polarised, light settings): 20 s on 4 vCPUs (Intel Xeon)"}, {"method": "rev-vdW-DF2", "program": "VASP 6.6.1", "values": {"volume": 20.11, "a": 7.844}}, {"method": "revPBE+D3", "program": "our DFT code", "values": {"volume": 19.36, "a": 7.745}, "vCPU_hours": 0.15, "longest_run": "Our DFT code, revPBE+D3 single point (12 atoms, 256 k-points, spin-polarised, light settings): 18 s on 4 vCPUs (Intel Xeon)"}, {"method": "rVV10", "program": "VASP 6.6.1", "values": {"volume": 20.29, "a": 7.867}}, {"method": "vdW-DF-cx", "program": "VASP 6.6.1", "values": {"volume": 20.0, "a": 7.83}}, {"method": "vdW-DF2", "program": "VASP 6.6.1", "values": {"volume": 20.85, "a": 7.939}}, {"method": "vdW-DF3-opt2", "program": "VASP 6.6.1", "values": {"volume": 20.03, "a": 7.833}}], "meta-GGAs": [{"method": "LAK", "program": "VASP 6.6.1", "values": {"volume": 20.48, "a": 7.892}}, {"method": "MS2", "program": "VASP 6.6.1", "values": {"volume": 20.08, "a": 7.841}}, {"method": "revTPSS", "program": "VASP 6.6.1", "values": {"volume": 20.0, "a": 7.829}}, {"method": "r²SCAN", "program": "our DFT code", "values": {"volume": 20.19, "a": 7.855}, "vCPU_hours": 0.15, "longest_run": "Our DFT code, r²SCAN single point (6 atoms, 7×7×7 k-mesh, spin-polarised, light settings): 12 s on 4 vCPUs (Intel Xeon)"}, {"method": "r²SCAN", "program": "VASP 6.6.1", "values": {"volume": 20.17, "a": 7.852}}, {"method": "r²SCAN", "program": "ABINIT 10.8.3", "values": {"volume": 20.21, "a": 7.858}}, {"method": "r²SCAN+D3", "program": "our DFT code", "values": {"volume": 19.87, "a": 7.813}, "vCPU_hours": 0.26, "longest_run": "Our DFT code, r²SCAN+D3 single point (12 atoms, 216 k-points, spin-polarised, light settings): 14 s on 16 vCPUs (Intel Xeon)"}, {"method": "r²SCAN+D4", "program": "our DFT code", "values": {"volume": 20.01, "a": 7.831}, "vCPU_hours": 0.33, "longest_run": "Our DFT code, r²SCAN+D4 single point (6 atoms, 7×7×7 k-mesh, spin-polarised, light settings): 31 s on 4 vCPUs (Intel Xeon)"}, {"method": "r²SCAN+rVV10", "program": "our DFT code", "values": {"volume": 20.07, "a": 7.839}, "vCPU_hours": 0.31, "longest_run": "Our DFT code, r²SCAN+rVV10 single point (12 atoms, 216 k-points, spin-polarised, light settings): 21 s on 16 vCPUs (Intel Xeon)"}, {"method": "SCAN", "program": "VASP 6.6.1", "values": {"volume": 20.19, "a": 7.854}}, {"method": "r²SCAN, at 300 K with vibrations", "program": "Our DFT code; the learned potential PET-OMAD; the learned potential PET-MAD; the learned potential PET-OMat", "structure_from": "r²SCAN", "calculation": "quasi-harmonic phonons", "notes": ["Learned potentials only chose its wavevectors and screened its stability."], "values": {"volume": 20.43}, "details": {"volume": "and 20.19 without them"}, "vCPU_hours": 0.98, "longest_run": "Our DFT code, r²SCAN single point (12 atoms, 108 k-points): 63 s on 4 vCPUs (Intel Xeon)"}], "hybrid functionals": [{"method": "B3LYP", "program": "our DFT code", "values": {"volume": 20.62, "a": 7.91}, "vCPU_hours": 0.67, "longest_run": "Our DFT code, B3LYP relaxation (6 atoms, 5×5×5 k-mesh, 4 steps): 1.9 min on 16 vCPUs (Intel Xeon)"}, {"method": "HSE06", "program": "our DFT code", "values": {"volume": 20.23, "a": 7.86}, "vCPU_hours": 0.51, "longest_run": "Our DFT code, HSE06 relaxation (6 atoms, 5×5×5 k-mesh, 4 steps): 80 s on 16 vCPUs (Intel Xeon)"}, {"method": "HSE06", "program": "VASP 6.6.1", "values": {"volume": 20.32, "a": 7.871}}, {"method": "HSE06+D3", "program": "our DFT code", "values": {"volume": 19.26, "a": 7.732}, "vCPU_hours": 0.63, "longest_run": "Our DFT code, HSE06+D3 relaxation (6 atoms, 5×5×5 k-mesh, 5 steps): 72 s on 16 vCPUs (Intel Xeon)"}, {"method": "HSEsol", "program": "our DFT code", "values": {"volume": 19.86, "a": 7.811}, "vCPU_hours": 0.44, "longest_run": "Our DFT code, HSEsol relaxation (6 atoms, 5×5×5 k-mesh, 4 steps): 64 s on 16 vCPUs (Intel Xeon)"}, {"method": "PBE0", "program": "our DFT code", "values": {"volume": 20.19, "a": 7.855}, "vCPU_hours": 0.36, "longest_run": "Our DFT code, PBE0 relaxation (6 atoms, 5×5×5 k-mesh, 2 steps): 48 s on 16 vCPUs (Intel Xeon)"}, {"method": "r²SCAN0", "program": "our DFT code", "values": {"volume": 20.12, "a": 7.846}, "vCPU_hours": 0.45, "longest_run": "Our DFT code, r²SCAN0 relaxation (6 atoms, 5×5×5 k-mesh, 4 steps): 61 s on 16 vCPUs (Intel Xeon)"}, {"method": "r²SCANh", "program": "our DFT code", "values": {"volume": 20.15, "a": 7.849}, "vCPU_hours": 0.34, "longest_run": "Our DFT code, r²SCANh relaxation (6 atoms, 5×5×5 k-mesh, 4 steps): 41 s on 16 vCPUs (AMD EPYC)"}]}, "without_a_value": [{"methods": ["AM05 in VASP"], "why": "Our set-up doesn't run it."}, {"methods": ["optB88-vdW in VASP"], "why": "Our set-up doesn't run it."}, {"methods": ["r²SCAN-L in VASP"], "why": "Our set-up doesn't run it."}, {"methods": ["OFR2 in VASP"], "why": "Our set-up doesn't run it."}, {"methods": ["AFQMC on the volume, on r²SCAN in our DFT code"], "why": "Our set-up doesn't run it: As it's set up here, AFQMC walks closed shells at one k-point, so it takes only an insulator without moments, and this crystal isn't one."}]}